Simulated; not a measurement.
{"material": "amorphous Ge₁₉As₁₀Te₇₁", "family": "selector and phase-change alloys", "design": {"base": "Te", "second": "As", "second_percent": 10, "third": "Ge", "third_percent": 19, "fourth": null, "fourth_percent": 0}, "nominal_atomic_percent": {"As": 10.0, "Ge": 19.0, "Te": 71.0}, "method": "One cell of this glass, which learned potentials quenched from the melt and DFT then relaxed. One cell's values scatter about the glass's. The melts were cooled under a load, which was chosen to bring six trial glasses near their measured densities. So fast a quench leaves more disorder than a real glass has, and the composition may really crystallise or unmix. VASP then calculated the cells in r²SCAN+rVV10 at one k-point, without spin. A cell counts as relaxed if no force is over 0.15 eV/Å. A learned potential proposes how the ions follow a strain or a field, and directions in which it slides are pinned. That can leave one cell's modulus a fifth too high. The moduli are Voigt's averages, an upper bound. Neighbours are counted within 0.4 Å of the sum of their covalent radii but not across four-membered rings, and their means are over the atoms. The mean bond length averages each kind of bond's median. The formation energy is from the elements' crystals and molecules, whose runs had their own cutoff and k-meshes, with no correction. The electrons' responses are plain r²SCAN's. The spectrum is of independent electrons on a finer mesh, with the empty bands raised by HSE06's shift. Tauc's line is fitted where α is 100,000 to 400,000 per cm. The index is at 1550 nm, from that spectrum alone. The index leaves out the defects' absorption, below the Tauc gap or under 0.25 eV in r²SCAN. A nearly gapless cell's index can be a fifth from the others'.", "check_against_measurements": {"summary": "Against measurements on chalcogenide films and glasses, this method's mean error, and its root-mean-square error in a change, were: density 3% low and 4% (32 cases, and 1 with no value); Young's modulus 14% low and 20% (32 cases); index 7% high and 11% (18 cases); dielectric constant κ 4% high and 24% (8 cases, and 2 with no value); Tauc gap 22% low and 29% (27 cases). Over amorphous materials of all sorts, they were 1% high and 2% for 50 bond lengths, and 1% high and 13% for 53 coordination numbers. Between like materials the Tauc gap did no better than predicting no change. There were too few cases to judge dielectric constant κ. No formation energy or thermal conductivity was compared.", "properties": {"density": {"bar": "met", "least_change_taken_as_resolved": "10%"}, "Young's modulus": {"bar": "missed, with an error in a change of 20%, against a bar of 13% and 44% for predicting no change", "least_change_taken_as_resolved": "22%"}, "refractive index": {"bar": "missed, with an error in a change of 11%, against a bar of 3.5% and 22% for predicting no change", "least_change_taken_as_resolved": "13%"}, "mean bond length": {"bar": "missed, with an error in a change of 2.7% among films, against a bar of 2% and 22% for predicting no change", "least_change_taken_as_resolved": "4%"}, "mean coordination number": {"bar": "missed, with an error in a change of 13% (15% among films), against a bar of 10% and 69% for predicting no change", "least_change_taken_as_resolved": "17%"}}, "failed": {"Tauc gap, between like materials": "an error in a change of 29%, against a bar of 9% and 24% for predicting no change"}}, "atoms_in_the_cell": {"As": 10, "Ge": 19, "Te": 71}, "density_g_per_cm3": 5.462, "youngs_modulus_gpa": 20.66, "mean_coordination": 2.54, "mean_bond_length_angstrom": 2.686, "formation_energy_ev_per_atom": 0.076, "refractive_index": 4.501, "tauc_gap_ev": 0.605, "bulk_modulus_gpa": 16.539, "shear_modulus_gpa": 7.997, "electronic_dielectric_constant": 16.133, "hse06_gap_between_levels_at_gamma_ev": 0.717, "failures": [], "structure_from_the_learned_potential": {"cubic_cell_side_angstrom": 15.001, "positions_angstrom": {"As": [[6.585, 11.547, 8.379], [9.864, 6.3, 7.099], [1.188, 9.565, 12.082], [8.27, 10.622, 1.663], [8.736, 14.125, 1.104], [11.816, 5.436, 2.843], [0.522, 12.813, 0.903], [10.234, 14.809, 12.075], [11.043, 10.056, 8.566], [3.337, 8.601, 6.282]], "Ge": [[3.339, 4.629, 6.117], [0.61, 13.088, 10.213], [14.332, 10.918, 13.008], [2.336, 4.874, 11.161], [4.137, 11.773, 11.625], [13.77, 4.162, 10.169], [14.617, 14.068, 6.192], [10.907, 2.189, 0.47], [2.716, 14.521, 3.156], [7.817, 2.79, 5.978], [14.169, 0.712, 2.295], [4.572, 7.883, 2.832], [6.514, 3.454, 8.021], [14.788, 7.437, 12.224], [4.85, 6.607, 6.38], [11.041, 5.913, 11.343], [3.753, 10.338, 0.151], [11.646, 8.724, 5.004], [5.262, 13.096, 5.38]], "Te": [[6.264, 10.75, 5.748], [6.606, 6.053, 8.284], [9.777, 10.036, 6.248], [8.799, 0.368, 6.261], [12.398, 6.652, 6.38], [1.991, 8.428, 0.264], [12.09, 14.228, 3.191], [5.018, 10.418, 2.444], [7.068, 2.251, 10.315], [6.158, 2.372, 3.97], [5.406, 0.398, 13.642], [2.784, 12.636, 14.535], [5.376, 9.838, 13.146], [3.372, 3.778, 3.64], [3.98, 2.88, 7.934], [6.844, 9.228, 9.626], [13.533, 11.674, 6.802], [9.025, 1.445, 13.707], [14.08, 6.571, 2.101], [14.474, 13.476, 12.544], [8.483, 7.671, 13.582], [12.047, 10.036, 12.095], [2.288, 7.823, 4.033], [6.265, 14.695, 7.172], [9.947, 1.491, 2.813], [8.842, 12.253, 11.819], [2.651, 0.836, 5.378], [7.322, 12.227, 14.747], [5.067, 6.824, 12.123], [12.564, 3.41, 7.976], [6.439, 6.881, 4.354], [3.087, 7.186, 10.101], [4.483, 2.128, 0.594], [2.892, 13.281, 6.538], [13.996, 14.548, 8.801], [12.372, 0.615, 5.67], [0.809, 5.152, 6.392], [9.555, 8.403, 9.988], [7.362, 6.802, 0.892], [6.334, 13.321, 11.027], [9.485, 0.778, 9.781], [11.105, 13.245, 0.231], [13.91, 2.739, 4.06], [4.118, 10.731, 9.045], [1.036, 2.942, 9.961], [1.214, 7.658, 7.567], [1.001, 5.43, 13.34], [8.549, 5.208, 12.323], [3.053, 14.372, 10.007], [14.363, 10.471, 0.604], [1.266, 12.374, 3.366], [13.763, 10.144, 4.487], [5.238, 13.864, 2.874], [13.838, 6.794, 9.866], [8.514, 12.668, 3.327], [12.257, 3.641, 12.15], [10.22, 4.479, 9.026], [10.011, 12.473, 9.138], [4.404, 6.714, 0.484], [9.81, 4.335, 5.308], [7.955, 3.574, 2.103], [10.465, 7.758, 2.84], [3.014, 0.985, 12.241], [12.571, 7.81, 13.659], [0.651, 4.25, 2.192], [10.592, 4.803, 0.503], [10.863, 10.582, 1.085], [0.482, 10.486, 9.657], [1.895, 1.037, 1.2], [4.661, 4.012, 11.933], [13.333, 1.536, 14.936]]}}, "structure_relaxed_by_dft": {"cubic_cell_side_angstrom": 15.039, "positions_angstrom": {"As": [[6.691, 11.58, 8.394], [9.817, 6.368, 7.224], [1.205, 9.706, 11.96], [8.355, 10.628, 1.782], [8.978, 14.08, 1.074], [11.839, 5.347, 2.776], [0.525, 12.895, 0.92], [10.309, 14.89, 12.172], [11.131, 10.113, 8.517], [3.295, 8.563, 6.303]], "Ge": [[3.351, 4.62, 6.088], [0.567, 13.178, 10.156], [14.411, 11.04, 12.975], [2.331, 4.92, 11.181], [4.212, 11.866, 11.62], [13.762, 4.244, 10.291], [14.608, 14.212, 6.128], [10.885, 2.107, 0.519], [2.742, 14.554, 3.166], [7.756, 2.88, 6.114], [14.251, 0.688, 2.332], [4.564, 7.924, 2.833], [6.479, 3.528, 8.153], [14.839, 7.578, 12.21], [4.858, 6.603, 6.364], [10.931, 5.813, 11.386], [3.786, 10.478, 0.156], [11.682, 8.666, 4.984], [5.278, 13.091, 5.38]], "Te": [[6.316, 10.756, 5.789], [6.613, 6.121, 8.32], [9.845, 10.061, 6.2], [8.732, 0.428, 6.375], [12.376, 6.671, 6.479], [2.014, 8.577, 0.251], [12.156, 14.285, 3.266], [5.025, 10.454, 2.48], [7.086, 2.377, 10.465], [6.122, 2.285, 4.083], [5.415, 0.304, 13.592], [2.782, 12.774, 14.56], [5.39, 9.898, 13.201], [3.476, 3.669, 3.633], [3.944, 2.97, 8.006], [7.003, 9.28, 9.681], [13.562, 11.759, 6.676], [8.977, 1.437, 13.771], [14.078, 6.478, 1.926], [14.527, 13.595, 12.515], [8.582, 7.722, 13.614], [12.1, 10.107, 12.189], [2.273, 7.774, 4.037], [6.245, 14.696, 7.226], [9.972, 1.395, 2.868], [8.907, 12.231, 11.843], [2.702, 0.774, 5.438], [7.492, 12.184, 14.829], [4.962, 6.874, 12.273], [12.564, 3.372, 8.127], [6.455, 6.93, 4.347], [3.089, 7.217, 10.076], [4.436, 2.104, 0.42], [2.878, 13.183, 6.463], [13.953, 14.598, 8.747], [12.39, 0.783, 5.685], [0.794, 5.078, 6.334], [9.717, 8.392, 9.95], [7.298, 6.899, 0.8], [6.47, 13.369, 11.042], [9.53, 0.82, 9.929], [11.37, 13.114, 0.354], [13.977, 2.8, 4.012], [4.249, 10.73, 9.106], [0.961, 2.972, 10.054], [1.211, 7.541, 7.612], [0.995, 5.554, 13.346], [8.385, 5.296, 12.232], [2.985, 14.456, 9.892], [14.551, 10.49, 0.524], [1.295, 12.378, 3.37], [13.902, 9.973, 4.555], [5.277, 13.901, 2.863], [13.777, 6.885, 9.908], [8.629, 12.754, 3.346], [12.329, 3.674, 12.313], [10.158, 4.42, 9.026], [9.992, 12.47, 9.132], [4.356, 6.694, 0.49], [9.55, 4.544, 5.268], [7.872, 3.433, 2.18], [10.421, 7.652, 2.861], [3.037, 0.969, 12.165], [12.742, 7.94, 13.799], [0.684, 4.201, 2.069], [10.515, 4.714, 0.513], [10.959, 10.431, 1.227], [0.393, 10.57, 9.572], [1.902, 1.049, 1.215], [4.653, 4.031, 11.963], [13.288, 1.41, 14.997]]}}, "run_times": ["melt and quench on a learned NEP in LAMMPS, and an anneal on PET-MAD-S 1.6, 6 runs (100 atoms): 865 to 895 s each on 4 vCPUs (AMD EPYC).", "r²SCAN+rVV10 relaxation in VASP, 6 runs (100 atoms): 563 to 1,686 s each on 16 vCPUs (AMD EPYC, Intel Xeon).", "r²SCAN response to a field in VASP, 2 runs (100 atoms): 2,148 to 2,879 s each on 16 vCPUs (AMD EPYC, Intel Xeon).", "r²SCAN+rVV10 force constants in VASP, 2 runs (100 atoms): 689 to 979 s each on 16 vCPUs (AMD EPYC, Intel Xeon).", "r²SCAN+rVV10 elastic constants in VASP, 6 runs (100 atoms): 742 to 2,289 s each on 16 vCPUs (AMD EPYC, Intel Xeon).", "HSE06 levels in VASP, 4 runs (100 atoms): 165 to 339 s each on 16 vCPUs (AMD EPYC, Intel Xeon).", "r²SCAN optical spectrum in VASP, 4 runs (100 atoms): 483 to 895 s each on 16 vCPUs (AMD EPYC).", "r²SCAN response to a field in VASP, with no result, 2 runs: 88 to 146 s each on 16 vCPUs (AMD EPYC)."]}